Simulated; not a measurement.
{"step": "SiHF* → SiF* + H*", "face": "hexagonal MoSi₂(10-11)", "about": "Part of a network of reactions for the thermal atomic layer deposition of MoSi2 on itself. The slab was cut from the crystal at rev-vdW-DF2's lattice (a = 4.612, c = 6.600 Å), and is 6.8 Å thick, with its lowest 45% of atoms held and Si outermost. In rev-vdW-DF2 it had the lowest surface energy, by only 0.7%, of 24 endings of 6 low-index faces that aren't polar, each in its smallest cell, at chemical potentials midway between those of the film's equilibria with its two neighbouring solids. In rev-vdW-DF2's tests of this slab with Cl, CO and an adatom, a finer k-mesh than the energies' moved an energy of adsorption by up to 0.02 eV (1.5%), a wider cell (where the site was the same) by 0.02 eV (1.3%), and more held layers by 0.03 eV (2.0%), where the percentages are of those energies' mean size. The solid MoSi2 of a cycle's reactions is the usual form, against which this one's static energy is +0.028 eV an atom in rev-vdW-DF2. The film is taken to be this form of the crystal, though it may grow in another, or be amorphous.", "method": "Plane-wave PAW DFT in our DFT code. rev-vdW-DF2 made the structures and vibrations, from starts that learned potentials proposed, and r²SCAN+rVV10, optB88-vdW and RPBE are single points on those structures. optB88-vdW is close kin to rev-vdW-DF2, so their agreement shows little, and RPBE has no dispersion, so it binds large fragments too weakly. A star marks what is adsorbed. Each fragment is alone in its cell on a clean face, where a film that grows is crowded and rough. Energies are electronic, with no zero-point energy unless they say so. The slab is Mo18Si42, with its lowest 27 atoms held, in a cell of 1.07 nm² by 22.5 Å, with a dipole correction. Its k-mesh is 2×2 shifted for structures and 3×3 for energies, which are extrapolated from a Gaussian smearing of 0.2 eV. Each energy had a search for lower electronic states. rev-vdW-DF2's also tested for a magnet, and the other methods have spin only where it found one. Wavenumbers are with the slab held still, so by the reduced mass the stretch of a bond to one of its atoms is too low, by up to about half where that atom is much the lighter. Reactants and products are each at their lowest found, and apart, from runs that aren't among those timed here. Atoms count as bonded within 1.22 times the sum of their covalent radii plus 0.1 Å, and hollows of different stacking aren't told apart.", "search": "The learned potential PET-MAD began 18 scans and 40 guesses with the bonds half made, and refined the lowest, which it also tried at 24 other places. Another learned potential climbed from 32 copies of the lowest tops. DFT tried 3 of the lowest paths, and a lower one may exist. Moves between sites and conformers are taken to be faster than the step. One calculator jumped between all these structures, which is the likely cause of any warning on its trajectory's energy.", "known_errors": ["Against 15 barriers of small molecules on Ru, Rh, Ir and NiAl, derived from measurements (three are those of functionals that match molecular beams, one of them RPBE), the mean absolute error was 0.41 eV (46% of the mean size) in rev-vdW-DF2, 0.50 (55%) in r²SCAN+rVV10, 0.35 (39%) in optB88-vdW and 0.16 (18%) in RPBE. On average rev-vdW-DF2 put the 7 from the gas 0.56 eV (77%) too low, the 5 splittings on the surface 0.29 eV (31%) too low and the 3 recombinations 0.28 eV (22%) too high. In rev-vdW-DF2, 29 differences between them of over 0.2 eV (0.87 on average) were 58% off, and 86% had the right sign. So rev-vdW-DF2 missed our pass mark (0.2 eV and 25%, with differences under 50% off and 85% right in sign). RPBE met it. Trends between faces are barely tested. No measured case had a halogen, a precursor or a large ligand, or was on Mo or a silicide.", "A random 162 steps were searched again on PET-MAD alone, about three times as hard and from another seed. In rev-vdW-DF2 its top was over 0.1 eV lower (about 14% of a typical barrier) in 24, and that much higher in 11. Only 10 of the lower ones were converged saddles that lead to the products, and those were at most 0.5 eV lower.", "As a test of the program alone, VASP made r²SCAN+rVV10 single points on the same structures for 1099 steps of smaller fragments without spin. Its barriers differed from our DFT code's by a mean 0.004 eV (0.6% of their mean size), and by at most 0.03."], "outcome": "In DFT a rough band between a minimum of the reactants and one of the products showed no saddle above both, so the top is the highest minimum on it.", "top_above_the_reactants_eV": {"rev-vdW-DF2": 0.09, "r²SCAN+rVV10": 0.06, "optB88-vdW": 0.22, "RPBE": 0.11, "range": "0.16 eV, 133% of their mean size (0.16 eV without RPBE)"}, "reaction_energy_eV": {"rev-vdW-DF2": -0.44, "r²SCAN+rVV10": -0.55, "optB88-vdW": -0.33, "RPBE": -0.42, "range": "0.22 eV, 51% of their mean size (0.22 eV without RPBE)", "signs": "agree"}, "rates": {"about": "By transition-state theory, at kT/h over the highest in free energy of the top and the two sides, with no tunnelling, diffusion or count of equivalent paths. Where two fragments meet, a constant is per site, and is to be multiplied by both coverages. The adsorbate's atoms vibrate harmonically on a rigid slab, with imaginary modes and those under 50 cm⁻¹ raised to that, which understates the entropy of what is loosely bound.", "°C": [200, 300, 400], "forward": {"rev-vdW-DF2_zero_point_change_to_the_top_eV": -0.05, "rev-vdW-DF2_prefactor_over_the_top_at_300_°C_per_s": "7.6e+12", "log10_rate_constant_per_s": {"rev-vdW-DF2": [12.4, 12.5, 12.7], "r²SCAN+rVV10": [12.7, 12.8, 12.9], "optB88-vdW": [10.9, 11.4, 11.7], "RPBE": [12.1, 12.3, 12.5], "range": [1.8, 1.4, 1.2], "range_without_RPBE": [1.8, 1.4, 1.2]}}, "backward": {"rev-vdW-DF2_zero_point_change_to_the_top_eV": -0.02, "rev-vdW-DF2_prefactor_over_the_top_at_300_°C_per_s": "1.6e+13", "log10_rate_constant_per_s": {"rev-vdW-DF2": [7.6, 8.7, 9.4], "r²SCAN+rVV10": [6.8, 8.0, 8.9], "optB88-vdW": [7.4, 8.5, 9.3], "RPBE": [7.7, 8.7, 9.5], "range": [0.9, 0.7, 0.6], "range_without_RPBE": [0.8, 0.7, 0.5]}}}, "in_rev-vdW-DF2": {"apart": {"SiHF*": "Si to 1 Mo and 1 Si", "SiF*": "Si to 2 Mo and 3 Si", "H*": "H to 1 Mo and 1 Si"}, "along_the_path": {"before": {"eV_against_the_top_on_the_structures_mesh": 0.0, "parting_Si2–H3_Å": 1.9, "bonded": "Si to 2 Mo and 2 Si; H to 1 Mo"}, "top": {"eV_against_the_top_on_the_structures_mesh": 0.0, "parting_Si2–H3_Å": 1.9, "bonded": "Si to 2 Mo and 2 Si; H to 1 Mo"}, "after": {"eV_against_the_top_on_the_structures_mesh": -0.25, "parting_Si2–H3_Å": 2.97, "bonded": "Si to 2 Mo and 2 Si; H to 1 Mo and 1 Si"}}, "at_the_top": {"bonds_to_the_slab_Å": {"Si2–Mo(s)": [2.5, 2.62], "Si2–Si(s)": [2.51, 2.54], "H3–Mo(s)": [1.78]}, "own_bonds_Å": {"F1–Si2": 1.61, "Si2–H3": 1.9}, "bader_charge_e": -0.24, "bader_charges_e": {"F1": -0.86, "Si2": 0.96, "H3": -0.35}, "work_function_eV": {"clean": 5.07, "with_it": 5.12}, "d_band_centre_of_the_bonded_atoms_when_clean_eV": -0.19, "largest_move_of_a_slab_atom_Å": 0.39, "wavenumbers_cm-1": "110 122 209 221 231 436 516 830 1662", "structure_Å": "F1 0.00 0.00 2.00; Si2 -0.45 0.13 0.45; H3 -0.14 1.99 0.63; Mo(s) 0.92 -0.72 -1.62; Mo(s) -0.44 2.08 -1.12; Si(s) -1.24 -2.07 -0.54; Si(s) -2.88 0.61 0.05"}}, "notes": ["Another path has a saddle in rev-vdW-DF2, at +0.46 eV from this top."], "run_times": ["a search for a fragment's poses with the learned potential PET-MAD (63 atoms): 222 s on 16 vCPUs (Intel Xeon).", "a search for a step's saddles with the learned potential PET-MAD (63 atoms): 703 s on 16 vCPUs (AMD EPYC).", "rev-vdW-DF2 search for a saddle and its ends in our DFT code, with the learned potential PET-MAD choosing the steps, 2 runs (63 atoms): 217 to 525 s each on 16 vCPUs (AMD EPYC, Intel Xeon).", "rev-vdW-DF2 relaxation of a slab in our DFT code (60 atoms): 35 s on 16 vCPUs (Intel Xeon).", "rev-vdW-DF2 single point on a slab in our DFT code, with a search for lower electronic states, 3 runs (60 to 63 atoms): 17 to 202 s each on 16 vCPUs (AMD EPYC).", "r²SCAN+rVV10 single point on a slab in our DFT code, with a search for lower electronic states, 2 runs (60 to 63 atoms): 56 to 61 s each on 16 vCPUs (AMD EPYC).", "optB88-vdW single point on a slab in our DFT code, with a search for lower electronic states, 2 runs (60 to 63 atoms): 77 to 101 s each on 16 vCPUs (Intel Xeon).", "RPBE single point on a slab in our DFT code, with a search for lower electronic states, 2 runs (60 to 63 atoms): 20 to 34 s each on 16 vCPUs (Intel Xeon).", "searches for saddles and their ends with a learned potential, and not DFT (63 atoms): 21 s on one shared H100.", "rev-vdW-DF2 force constants of an adsorbate by finite differences in our DFT code (63 atoms): 772 s on 16 vCPUs (Intel Xeon)."]}